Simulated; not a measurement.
{"formula": "CdTe", "space_group": "F-43m", "property": "relaxed structure and ground state", "method": {"name": "HSEsol", "program": "dft", "in_general": "The crystal is relaxed with density functional theory in a plane-wave PAW code, using HSEsol, a hybrid of PBEsol with a quarter of exact exchange at short range, with spin. DFT starts from a learned potential's guess (PET-MAD or PET-OMat) where that lies near the starting structure, and from the starting structure too where the guess goes far. A few collinear magnetic orders are tried wherever a moment survives, and the relaxation keeps the starting symmetry unless such an order lowers it. All this is at 0 K, for perfectly ordered crystals, without zero-point energy, spin–orbit coupling, a Hubbard U or long-range dispersion forces. Here r²SCAN relaxes each crystal first and searches its magnetic orders. HSEsol then relaxes it again on a coarser k-mesh, and its energy is corrected to the usual mesh by the change that r²SCAN shows between the two. In HSE06, where we tested it, that leaves an error of about 2 meV per atom in an insulator, and up to 20 in a metal. Where both functionals give a crystal no moments and a gap of over 0.15 eV, and r²SCAN shows that the coarser mesh displaces its structure, that is corrected in the same way.", "caveats": ["Spin–orbit coupling, which is left out, may narrow this gap. In our tests on 257 tellurides, pooled over methods from PBE and r²SCAN to hybrids and G₀W₀, it took 0.2 eV off the gap in the median, and up to 0.6.", "HSEsol keeps HSE06's screening length, which HSE06's authors chose partly by its agreement with 13 solids' measured band gaps, and this crystal may have been among them."]}, "structure": {"cell": {"a": 6.477}, "sites": [["Cd", "4a", 0, 0, 0], ["Te", "4c", 0.25, 0.25, 0.25]], "relaxed_in": "HSEsol", "starting_structure": "a measured one from the Crystallography Open Database", "before_relaxation": {"space_group": "F-43m", "cell": {"a": 6.48}, "sites": [["Cd", "4a", 0, 0, 0], ["Te", "4c", 0.25, 0.25, 0.25]]}}, "values": {"volume_Å3_per_atom": 33.96, "density_g_per_cm3": 5.87, "formation_energy_eV_per_atom": -0.542, "band_gap_eV": 1.51, "least_direct_gap_eV": 1.51, "magnetic_order": "none"}, "measured": ["Measured at an unlisted temperature: a = 6.480 Å (Wyckoff, Crystal Structures, volume 1, 1963; COD 9008840). The relaxed volume is 0.1% smaller."], "notes_on_the_results": {"notes": ["Relaxed CdTe: space group F-43m, 2 atoms in the primitive cell, 33.96 Å³ per atom, 5.87 g/cm³", "Neighbours: Cd has 4 Te at 2.80 Å [CdTe₄ tetrahedron]. Te has 4 Cd at 2.80 Å.", "Formation energy: −0.542 eV per atom, from hcp Cd (space group P6_3/mmc) and trigonal Te (space group P3_121).", "Magnetism: no moments.", "r²SCAN had relaxed the crystal to 35.25 Å³ per atom.", "Band gap (HSEsol): 1.51 eV, direct, at Γ. Spin–orbit coupling, which is left out, may narrow this gap. In our tests on 257 tellurides, pooled over methods from PBE and r²SCAN to hybrids and G₀W₀, it took 0.2 eV off the gap in the median, and up to 0.6. On this structure r²SCAN's gap is 1.28 eV, and direct."]}, "run_times": {"this_calculation": ["r²SCAN single point, 5 runs (2 atoms): from 1 s (4×4×4 k-mesh) to 12 s (5×5×5 k-mesh, spin-polarised) on 4 vCPUs, summing to 21 s.", "r²SCAN relaxation, 4 runs (2 atoms): from 3 s (4×4×4 k-mesh, 4 steps) to 20 s (8×8×8 k-mesh, 5 steps) on 4 vCPUs, summing to 38 s.", "HSEsol relaxation (2 atoms, 4×4×4 k-mesh, 5 steps): 81 s on 16 vCPUs (Intel Xeon).", "HSEsol single point, 2 runs (2 atoms): 4 s (4×4×4 k-mesh) and 5 s (6×6×6 k-mesh) on 16 vCPUs.", "r²SCAN single point with band energies, 2 runs (2 atoms, 5×5×5 k-mesh): 1 s (bands at 2 k-points) and 2 s (bands at 47 k-points) on 4 vCPUs.", "Together these used 28 vCPU-minutes."]}}